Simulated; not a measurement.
{"material": "amorphous SiO₂/largely crystalline HfO₂ with an oxide layer of 75% Te and 25% Zr", "family": "dipole layers between amorphous silica and largely crystalline hafnia", "design": {"dopant": "Te", "codopant": "Zr", "share": 25}, "added_cations_1e14_per_cm2": {"Te": 5.44, "Zr": 1.81}, "method": "Learned potentials made this structure. NEP89 quenched the two films, and PET-MAD relaxed them, and then, with every mass set to 25 u, melted the middle of the stack at 5000 K, held it at 3200 K for 4.5 ps, cooled it to 1400 K in 9 ps and then to 100 K, and relaxed it. r²SCAN at 500 eV (PAW, Γ point, dipole correction) then relaxed it for up to 12 steps, towards 0.12 eV/Å. Atoms tagged 0 stayed where the potentials put them, and those tagged 2 moved as one body. The undoped stacks' and crystalline oxides' values were calculated beforehand in the DFT code, with the same PAW files. A threshold shift is the vacuum step of a blank, which is the same stack with a layer of HfO₂, less this stack's.", "check_against_measurements": "This method missed its check: for six elements, differences between mean shifts were 0.32 V off, where 0.25 was allowed and predicting no change gives 0.44. That supports a large change's direction, and not its size. The other quantities are unchecked. No measured shift was compared for Te. No measured shift was compared for Zr.", "limits": "There is no silicon channel, gate metal or fixed charge, and the layer was put at the interface by hand. The potentials have no explicit long-range electrostatics. PET-MAD's energies favour large dipoles more than r²SCAN's do, so it probably exaggerates differences between layers. The slab's free faces can set its gap. The melt's height is fixed by an assumed volume for each oxide, which the added thickness mostly repeats.", "note": "This is one small glass. Its step scatters from glass to glass by 0.6 to 1.2 V, depending on the layer, so only the mean of many is a prediction. A state's shares are as the DFT code divides it among the atoms, and another division would give other shares.", "zero_of_the_shifts": "The blank only adds HfO₂ to HfO₂, which should shift nothing, yet its vacuum step lies 0.26 ± 0.05 V from that of the stack with no layer, for an unknown cause. So the zero of these shifts is unsure by about that much, and those from the blank were mostly more negative than the measured ones.", "threshold_shift_of_all_cells_V": {"mean": -0.697, "standard_error": 0.067, "cells": 126, "mean_from_the_stack_with_no_layer": -0.439}, "r2SCAN": {"vacuum_step_hafnia_less_silica_eV": -0.934, "slab_gap_eV": 3.019, "highest_filled_state_shares": {"O": 0.95, "Si": 0.0, "Hf": 0.05, "Te": 0.0, "Zr": 0.0}, "lowest_empty_state_shares": {"O": 0.42, "Si": 0.03, "Hf": 0.01, "Te": 0.52, "Zr": 0.02}, "threshold_shift_V": -0.746, "largest_force_left_eV_per_angstrom": 0.091, "dopants": {"Te": {"effective_coordination_number": 3.41, "oxygen_bond_angstrom": 1.921, "share_of_its_oxygens_on_Si": 0.39, "share_of_its_oxygens_on_Hf": 0.22}, "Zr": {"effective_coordination_number": 5.63, "oxygen_bond_angstrom": 2.078, "share_of_its_oxygens_on_Si": 0.1, "share_of_its_oxygens_on_Hf": 0.7}}, "Si_O_Si_bridges": 44, "oxygens_on_one_Si": 8, "O_O_bonds": 0}, "structure_from_the_learned_potentials": {"cell_angstrom": [10.5, 10.5, 30.0], "elements": "O O Si O O Si O Si Si O O O Si O O O O O O O O O O Si O O O O O Si Si O Si Si O O O O Si O O O O Si Si O Si Si Si O O Si Si O Si O O O Si O O O Si O Si O O Si O O O Si O O Hf O O O Hf O Hf O O O O O O Hf O O Hf O O O O O Hf O Hf O Hf O Hf O Hf Hf O Hf Hf Hf O Hf O O Hf O O Hf O Hf O Hf O O O O O O O O Hf Hf O Hf O O O O Hf O Hf O O O O Te O O O O Te Zr Te O O O O O O O Te Zr O Te Te O O O", "tags": "101110010000011110111100011001100101111000100010100000101101001000011010121221211211122112111121122211222212222121212122112212211112111222211212111111111111111111111111", "positions_angstrom": [[0.816, 6.319, 15.687], [4.267, 9.809, 8.868], [1.442, 0.474, 11.883], [9.623, 5.938, 13.263], [8.452, 0.121, 13.429], [1.011, 0.326, 6.821], [6.202, 9.382, 6.948], [8.785, 0.462, 11.869], [4.406, 6.244, 7.29], [1.91, 1.123, 5.719], [3.037, 5.492, 7.68], [6.726, 3.792, 5.26], [10.164, 8.204, 6.708], [1.053, 6.283, 10.095], [10.372, 0.773, 11.645], [1.794, 9.481, 12.492], [8.726, 4.088, 11.399], [7.624, 4.59, 7.678], [2.468, 8.577, 10.218], [5.057, 3.413, 15.693], [9.636, 3.401, 13.884], [2.323, 0.627, 10.519], [8.337, 10.475, 7.938], [10.288, 6.881, 9.25], [7.386, 8.302, 8.987], [1.736, 3.872, 9.368], [8.455, 9.709, 10.934], [5.408, 3.419, 7.542], [9.9, 5.67, 8.244], [2.807, 8.384, 11.813], [5.616, 7.726, 12.539], [10.489, 1.35, 7.526], [3.357, 1.663, 6.246], [1.62, 4.852, 10.639], [8.288, 2.269, 6.606], [0.708, 4.27, 11.853], [3.129, 4.859, 11.258], [1.896, 1.382, 13.182], [7.964, 8.239, 10.485], [9.252, 4.658, 5.756], [2.946, 2.609, 7.527], [0.332, 9.541, 6.095], [4.396, 8.698, 12.013], [2.288, 4.052, 7.855], [7.985, 3.82, 6.288], [8.599, 2.178, 9.242], [7.952, 2.961, 10.521], [4.647, 9.438, 7.327], [2.731, 9.971, 9.403], [0.233, 6.815, 6.073], [1.908, 10.267, 8.045], [6.268, 4.406, 8.531], [8.918, 1.454, 7.845], [4.84, 5.424, 5.924], [4.084, 4.712, 15.394], [10.433, 8.205, 8.322], [2.493, 6.955, 12.493], [6.606, 3.721, 9.963], [7.622, 9.087, 7.602], [9.202, 7.205, 10.407], [4.16, 0.255, 6.474], [5.475, 5.844, 8.498], [9.78, 4.502, 12.593], [4.175, 7.852, 7.08], [10.364, 5.351, 6.711], [8.543, 8.26, 6.549], [1.026, 4.237, 6.854], [3.518, 5.68, 12.589], [4.318, 0.852, 17.165], [4.233, 2.712, 5.33], [7.793, 1.71, 11.56], [5.255, 3.833, 5.945], [0.318, 9.731, 19.112], [6.692, 0.783, 24.68], [6.97, 2.522, 20.604], [6.695, 4.283, 24.69], [1.441, 0.781, 24.68], [5.565, 0.768, 21.017], [2.736, 9.524, 24.311], [8.928, 1.402, 15.959], [7.14, 6.067, 20.581], [9.462, 2.531, 22.921], [2.852, 0.868, 20.736], [5.086, 5.961, 15.608], [5.71, 5.964, 19.168], [9.134, 7.783, 24.732], [6.74, 6.03, 22.728], [4.402, 4.301, 19.563], [5.614, 4.24, 21.129], [6.737, 9.533, 22.723], [1.645, 6.086, 20.547], [8.401, 2.476, 19.016], [2.885, 7.722, 20.888], [5.637, 7.793, 21.062], [6.741, 2.54, 22.726], [9.378, 7.869, 16.943], [9.582, 4.162, 19.268], [1.489, 6.027, 22.728], [2.739, 2.527, 24.314], [6.693, 7.784, 24.681], [6.972, 9.53, 20.573], [8.82, 5.986, 19.057], [7.988, 9.53, 24.306], [4.209, 9.526, 22.921], [0.075, 0.781, 23.206], [7.989, 2.529, 24.31], [3.203, 5.954, 19.125], [7.989, 6.03, 24.313], [2.738, 6.025, 24.316], [0.074, 7.78, 23.207], [3.882, 7.777, 24.738], [4.35, 0.702, 19.328], [3.887, 4.276, 24.74], [8.101, 4.253, 20.757], [5.323, 7.778, 23.21], [0.312, 7.754, 21.059], [4.211, 6.028, 22.927], [9.521, 0.777, 19.527], [1.441, 7.777, 24.683], [0.078, 4.28, 23.211], [2.88, 4.254, 20.922], [1.69, 9.466, 20.579], [9.133, 0.778, 24.731], [9.46, 9.531, 22.915], [10.028, 3.639, 16.844], [3.881, 0.772, 24.734], [1.491, 2.537, 22.727], [0.327, 0.841, 21.115], [0.284, 4.292, 20.961], [8.495, 5.51, 15.717], [4.325, 7.798, 19.427], [5.328, 4.28, 23.214], [3.759, 7.559, 17.356], [1.753, 2.545, 20.646], [3.012, 2.723, 18.826], [4.214, 2.53, 22.927], [1.487, 9.528, 22.724], [9.137, 4.278, 24.734], [5.323, 0.778, 23.208], [8.13, 7.842, 20.577], [9.551, 8.001, 18.978], [1.444, 4.28, 24.688], [6.149, 8.101, 14.019], [9.461, 6.03, 22.924], [1.829, 1.807, 15.903], [8.675, 3.542, 15.554], [2.919, 4.606, 16.548], [5.6, 9.513, 19.086], [4.262, 1.047, 14.423], [3.48, 8.266, 14.812], [8.98, 10.203, 15.219], [1.571, 3.125, 17.406], [2.267, 0.349, 14.78], [0.31, 10.039, 14.917], [3.142, 9.514, 19.145], [3.383, 4.77, 13.938], [8.095, 0.786, 20.952], [0.469, 2.301, 18.99], [5.038, 6.203, 12.519], [6.851, 7.748, 11.515], [5.016, 7.921, 15.731], [2.028, 6.454, 17.336], [1.024, 4.823, 18.491], [9.627, 6.956, 15.151], [5.38, 1.532, 15.822], [8.325, 9.734, 18.931], [5.539, 2.567, 19.138], [1.019, 7.282, 18.78]]}, "structure_after_r2SCAN": {"cell_angstrom": [10.5, 10.5, 30.0], "elements": "O O Si O O Si O Si Si O O O Si O O O O O O O O O O Si O O O O O Si Si O Si Si O O O O Si O O O O Si Si O Si Si Si O O Si Si O Si O O O Si O O O Si O Si O O Si O O O Si O O Hf O O O Hf O Hf O O O O O O Hf O O Hf O O O O O Hf O Hf O Hf O Hf O Hf Hf O Hf Hf Hf O Hf O O Hf O O Hf O Hf O Hf O O O O O O O O Hf Hf O Hf O O O O Hf O Hf O O O O Te O O O O Te Zr Te O O O O O O O Te Zr O Te Te O O O", "tags": "101110010000011110111100011001100101111000100010100000101101001000011010121221211211122112111121122211222212222121212122112212211112111222211212111111111111111111111111", "positions_angstrom": [[0.702, 6.581, 15.431], [4.267, 9.809, 8.868], [1.416, 0.53, 11.805], [9.628, 6.054, 13.086], [8.546, 0.227, 13.424], [1.011, 0.326, 6.821], [6.202, 9.382, 6.948], [8.782, 0.491, 11.842], [4.406, 6.244, 7.29], [1.91, 1.123, 5.719], [3.037, 5.492, 7.68], [6.726, 3.792, 5.26], [10.164, 8.204, 6.708], [1.074, 6.3, 10.057], [10.349, 0.767, 11.486], [1.801, 9.57, 12.466], [8.748, 4.13, 11.304], [7.624, 4.59, 7.678], [2.415, 8.621, 10.206], [5.043, 3.659, 15.619], [9.575, 3.532, 13.797], [2.35, 0.68, 10.478], [8.337, 10.475, 7.938], [10.288, 6.881, 9.25], [7.386, 8.302, 8.987], [1.725, 3.86, 9.356], [8.391, 9.703, 10.983], [5.408, 3.419, 7.542], [9.9, 5.67, 8.244], [2.804, 8.457, 11.796], [5.613, 7.77, 12.457], [10.489, 1.35, 7.526], [3.357, 1.663, 6.246], [1.627, 4.871, 10.6], [8.288, 2.269, 6.606], [0.724, 4.306, 11.82], [3.144, 4.925, 11.182], [1.752, 1.505, 13.073], [7.966, 8.235, 10.48], [9.252, 4.658, 5.756], [2.946, 2.609, 7.527], [0.332, 9.541, 6.095], [4.41, 8.731, 11.883], [2.288, 4.052, 7.855], [7.985, 3.82, 6.288], [8.599, 2.178, 9.242], [7.948, 2.977, 10.5], [4.647, 9.438, 7.327], [2.734, 9.995, 9.396], [0.233, 6.815, 6.073], [1.908, 10.267, 8.045], [6.268, 4.406, 8.531], [8.918, 1.454, 7.845], [4.84, 5.424, 5.924], [4.06, 4.931, 15.292], [10.433, 8.205, 8.322], [2.483, 7.023, 12.458], [6.588, 3.714, 9.956], [7.622, 9.087, 7.602], [9.217, 7.219, 10.405], [4.16, 0.255, 6.474], [5.475, 5.844, 8.498], [9.778, 4.583, 12.5], [4.175, 7.852, 7.08], [10.364, 5.351, 6.711], [8.543, 8.26, 6.549], [1.026, 4.237, 6.854], [3.502, 5.747, 12.516], [4.261, 1.131, 16.894], [4.233, 2.712, 5.33], [7.786, 1.743, 11.55], [5.255, 3.833, 5.945], [0.18, 10.064, 18.802], [6.551, 1.117, 24.374], [6.832, 2.857, 20.3], [6.554, 4.616, 24.384], [1.3, 1.115, 24.374], [5.432, 1.109, 20.714], [2.595, 9.857, 24.005], [8.904, 1.669, 15.896], [7.001, 6.394, 20.282], [9.321, 2.865, 22.615], [2.719, 1.184, 20.466], [4.998, 6.226, 15.431], [5.591, 6.29, 18.856], [8.992, 8.117, 24.426], [6.599, 6.363, 22.422], [4.272, 4.638, 19.25], [5.48, 4.584, 20.814], [6.596, 9.867, 22.417], [1.513, 6.406, 20.254], [8.261, 2.818, 18.722], [2.735, 8.069, 20.605], [5.505, 8.118, 20.76], [6.6, 2.873, 22.42], [9.264, 8.069, 16.68], [9.445, 4.496, 19.001], [1.348, 6.361, 22.422], [2.598, 2.861, 24.008], [6.552, 8.118, 24.375], [6.839, 9.864, 20.267], [8.686, 6.314, 18.799], [7.847, 9.863, 24.0], [4.068, 9.859, 22.615], [-0.066, 1.115, 22.9], [7.848, 2.863, 24.004], [3.084, 6.309, 18.865], [7.848, 6.364, 24.007], [2.596, 6.359, 24.01], [-0.067, 8.114, 22.901], [3.741, 8.111, 24.432], [4.207, 1.04, 19.05], [3.746, 4.609, 24.434], [7.968, 4.579, 20.478], [5.182, 8.111, 22.904], [0.157, 8.079, 20.737], [4.07, 6.361, 22.621], [9.378, 1.11, 19.21], [1.299, 8.111, 24.377], [-0.064, 4.614, 22.905], [2.754, 4.579, 20.613], [1.546, 9.804, 20.276], [8.992, 1.111, 24.426], [9.319, 9.865, 22.609], [9.903, 3.999, 16.668], [3.74, 1.106, 24.428], [1.35, 2.871, 22.421], [0.184, 1.165, 20.804], [0.155, 4.625, 20.681], [8.346, 5.715, 15.413], [4.18, 8.145, 19.16], [5.187, 4.613, 22.908], [3.639, 7.896, 17.085], [1.627, 2.863, 20.372], [2.888, 3.001, 18.566], [4.072, 2.864, 22.621], [1.346, 9.862, 22.418], [8.995, 4.612, 24.428], [5.181, 1.111, 22.902], [7.989, 8.181, 20.285], [9.422, 8.319, 18.716], [1.303, 4.614, 24.383], [6.182, 8.229, 13.896], [9.32, 6.364, 22.618], [1.729, 2.144, 15.701], [8.561, 3.746, 15.406], [2.883, 4.904, 16.43], [5.462, 9.848, 18.796], [4.111, 1.418, 14.198], [3.547, 8.612, 14.569], [8.954, 10.42, 15.258], [1.454, 3.46, 17.18], [2.199, 0.624, 14.716], [0.293, 10.252, 15.004], [2.997, 9.856, 18.848], [3.335, 4.842, 13.853], [7.959, 1.111, 20.633], [0.337, 2.641, 18.726], [5.022, 6.256, 12.493], [6.843, 7.671, 11.442], [4.997, 8.178, 15.569], [1.914, 6.78, 17.074], [0.922, 5.169, 18.258], [9.497, 7.149, 14.888], [5.32, 1.777, 15.543], [8.194, 10.051, 18.597], [5.414, 2.905, 18.833], [0.908, 7.634, 18.477]]}, "run_times": ["melt and quench of 2 cells with the learned potential PET-MAD, 64 runs (168 atoms): 2,189 to 7,628 s each on 4 vCPUs (AMD EPYC, Intel Xeon).", "r²SCAN relaxation, 128 runs (168 atoms): 124 to 956 s each on 16 vCPUs (AMD EPYC, Intel Xeon).", "HSE06 single point, 3 runs (168 atoms): 392 to 545 s each on 16 vCPUs (AMD EPYC)."]}